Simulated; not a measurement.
{"formula": "Tl4MnPu3O12", "space_group": "Im-3m", "property": "Bader charges", "method": {"name": "r²SCAN+U (U = 1.7 eV on Mn and 1 eV on Pu), with Bader's analysis of the density", "program": "our DFT code", "known_error": "In our tests on over 100 crystals, our DFT code's and VASP's mean charges of an element differed by 0.01 e in the median, and by about 0.3 e at most, in perchlorates, where our DFT code's match a calculation with all the electrons."}, "notes": ["A Bader charge is not an oxidation state: in a salt it's usually smaller, and in an alloy it also counts how the atoms share the space.", "Our own script averages the atoms' charges, and gives any maximum of the density on a bond between two like atoms of a non-metal or metalloid to those atoms.", "The values leave out spin–orbit coupling.", "The remaining notes are on the crystal's structure and ground state.", "In our tests on oxides, the gap in r²SCAN with a U missed measured ones by 0.5 eV on average, and was about as often too wide as too narrow.", "r²SCAN+U can choose the wrong magnetic order, or give one to a crystal that really has none."], "caution": "The crystal's structure or ground state is in some doubt; see the notes after the results.", "values": {"mean_charges_e": {"Tl": 0.78, "Mn": 1.63, "Pu": 2.68, "O": -1.06}, "mean_basin_volumes_Å3": {"Tl": 24.2, "Mn": 10.9, "Pu": 13.6, "O": 13.3}}, "structure": {"cell": {"a": 8.505}, "sites": [["Tl", "8c", 0.25, 0.25, 0.25], ["Mn", "2a", 0, 0, 0], ["Pu", "6b", 0, 0.5, 0.5], ["O", "12d", 0.25, 0, 0.5], ["O", "12e", 0.2683, 0, 0]], "relaxed_in": "r²SCAN+U (U = 1.7 eV on Mn and 1 eV on Pu)", "starting_structure": "a calculated one from the Alexandria database"}, "ground_state": {"method": "r²SCAN+U", "program": "our DFT code", "energy_above_hull_meV_per_atom": 225, "magnetic_order": "ferromagnetic"}, "notes_on_the_results": {"notes": ["The remaining notes are on the crystal's structure and ground state.", "The ground state's moments on plutonium are the spins alone, without the orbital moments that spin–orbit coupling brings. The real moments on plutonium, and their order, may be quite different, or they may vanish.", "The gap depends on the magnetic order: on the k-points of the final runs in r²SCAN+U, an order with opposed spins at +11.2 meV per Mn or Pu atom has a gap about 0.3 eV wider than the given order's.", "An order of the f orbitals shifts atoms by up to 0.06 Å, which is averaged out in the structure that is given."]}, "run_times": {"this_property": ["Our DFT code, r²SCAN+U single point with Bader charges (20 atoms, 256 k-points, spin-polarised): 67 s on 16 vCPUs (Intel Xeon)."]}}